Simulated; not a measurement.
{"formula": "Al2Si2O5(OH)4", "space_group": "Cc", "property": "effective masses", "method": {"name": "r²SCAN+rVV10 without spin–orbit coupling or phonons, as the bare bands' conductivity masses, averaged over each edge's carriers at 300 K", "program": "The DFT code and BoltzTraP2 26.3.1", "known_error": "We have no test on bands as narrow as its holes', whose masses depend strongly on the functional, and whose real carriers often hop as small polarons, while in our tests the electrons' masses of 12 semiconductors were 8% off HSE06's."}, "notes": ["The layers lie in the ab plane.", "A carrier's mass is the harmonic mean over directions.", "The distance to the next band is the least at one k-point, among the states within 0.1 eV of the edge.", "Coordinates of k are in the reciprocal axes of the conventional cell.", "The remaining notes are on the crystal's structure and ground state.", "The gap in r²SCAN+rVV10 is typically 20 to 30% too narrow, by our tests."], "values": {"electron_mass_mₑ": 0.49, "electron_masses_by_direction_mₑ": {"at 26° from [101]": 0.47, "along b": 0.49, "along [10−1]": 0.5}, "electron_mass_within_layers_mₑ": 0.49, "electron_density_of_states_mass_mₑ": 0.48, "effective_density_of_conduction_states_at_300_K_per_cm3": 8.4e+18, "conduction_bottom_at": "Γ", "distance_to_the_next_conduction_band_eV": 0.63, "hole_mass_mₑ": 17, "hole_masses_by_direction_mₑ": {"along b": 8.8, "at 4° from a": 26, "at 4° from the normal to the ab plane": 46}, "hole_mass_within_layers_mₑ": 13, "hole_density_of_states_mass_mₑ": 20, "effective_density_of_valence_states_at_300_K_per_cm3": 2.2e+21, "valence_top_at": "near k = (0.05, 0.42, −0.01)", "distance_to_the_next_valence_band_eV": 0.0}, "structure": {"cell": {"a": 8.837, "b": 5.125, "c": 14.429, "beta": 98.96}, "sites": [["Al", "4a", 0, 0.0771, 0], ["Al", "4a", 0.1638, 0.4172, 0.5001], ["H", "4a", 0.0525, 0.4032, 0.1331], ["H", "4a", 0.2616, 0.0188, 0.5859], ["H", "4a", 0.3701, 0.4247, 0.1318], ["H", "4a", 0.4054, 0.1765, 0.9193], ["Si", "4a", 0.1009, 0.2414, 0.8079], ["Si", "4a", 0.2717, 0.2716, 0.3091], ["O", "4a", 0.0014, 0.2311, 0.4253], ["O", "4a", 0.0345, 0.3928, 0.0655], ["O", "4a", 0.1171, 0.2704, 0.9202], ["O", "4a", 0.1484, 0.5135, 0.7617], ["O", "4a", 0.1648, 0.1049, 0.5673], ["O", "4a", 0.21, -0.0153, 0.278], ["O", "4a", 0.3097, 0.3055, 0.4211], ["O", "4a", 0.3483, 0.4545, 0.0651], ["O", "4a", 0.4247, 0.3168, 0.261]], "relaxed_in": "r²SCAN+rVV10", "starting_structure": "a measured one from the Crystallography Open Database"}, "ground_state": {"method": "r²SCAN+rVV10", "program": "dft", "energy_above_hull_meV_per_atom": 9, "magnetic_order": "none"}, "run_times": {"this_property": ["r²SCAN+rVV10 single point with band energies, 7 runs (34 atoms, 30 k-points): from 10 s (bands at 1 k-point) to 68 s (bands at 320 k-points) on 16 vCPUs (AMD EPYC), summing to 4.0 min.", "BoltzTraP2, band interpolation and Boltzmann transport (34 atoms, 8 bands, 453 irreducible k-points): 37 s on 4 vCPUs (AMD EPYC).", "Together these used 66 vCPU-minutes."]}}